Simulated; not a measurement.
{"formula": "La2ZnO4", "space_group": "C2/m", "property": "lattice thermal conductivity", "of": {"temperature_K": 300}, "method": {"name": "harmonic phonons by finite displacements in r²SCAN", "program": "Our DFT code for the forces and phonopy 4.13 for the interpolation, with our own scripts for the force constants and sums", "known_error": "In our tests of r²SCAN, 11 of 136 crystals with a measured structure had an imaginary mode, and in 7 crystals whose lowest mode was at 20i to 73i cm⁻¹, VASP's lay within 9 cm⁻¹ of it."}, "notes": ["Wavevectors q are in the reciprocal axes of the conventional cell.", "The remaining notes are on the crystal's structure and ground state.", "The gap in r²SCAN is typically 20 to 30% too narrow, by our tests."], "caution": "Some of these results are doubtful; see the notes after them.", "structure": {"cell": {"a": 13.957, "b": 3.816, "c": 10.078, "beta": 118.47}, "sites": [["La", "4i", 0.1161, 0, 0.4512], ["La", "4i", 0.3482, 0, 0.1868], ["Zn", "4i", 0.341, 0, 0.7846], ["O", "4i", 0.0756, 0, 0.6561], ["O", "4i", 0.2588, 0, 0.3637], ["O", "4i", 0.2907, 0, 0.9221], ["O", "4i", 0.4447, 0, 0.7211]], "relaxed_in": "r²SCAN", "starting_structure": "a guess, made by putting other elements into another crystal's structure, and relaxing or resizing it with learned potentials"}, "values": {"conductivity_W_per_m_K": null}, "ground_state": {"method": "r²SCAN", "program": "our DFT code", "energy_above_hull_meV_per_atom": 47, "magnetic_order": "none"}, "notes_on_the_results": {"notes": ["No conductivity was calculated, since the Boltzmann equation needs every phonon to be real.", "There are imaginary modes at 6 of the 6 wavevectors that were calculated. The lowest calculated mode is 60i cm⁻¹ at q = (0, 0, 1/2). It has 76% of its kinetic energy on Zn and 20% on O, and moves the atoms mostly along b. So the crystal would distort at 0 K, unless zero-point motion prevents it. Heat can make such a structure stable, which harmonic phonons can't show.", "The remaining notes are on the crystal's structure and ground state.", "Another structure of this formula, one from the Materials Project in space group Pnma, lies 10 meV per atom below the crystal."]}, "run_times": {"this_property": ["Our DFT code, r²SCAN single point, 31 runs (14 atoms, 64 k-points): 27 to 37 s each on 4 vCPUs (AMD EPYC), summing to 16 min.", "Our DFT code, r²SCAN single point, 87 runs (28 atoms, 32 k-points): 16 to 35 s each on 16 vCPUs (AMD EPYC), summing to 33 min.", "Our DFT code, r²SCAN DFPT permittivity and Born charges with their ground state (14 atoms, 48 k-points, further k-points of its own for the field's response): 16 s on 16 vCPUs (AMD EPYC).", "phonopy, phonon spectrum and thermal properties from given force constants (14 atoms): 16 s on 4 vCPUs (Intel Xeon).", "phonopy, phonon density of states from given force constants (14 atoms): 6 s on 4 vCPUs (Intel Xeon).", "Together these used 9.9 vCPU-hours."]}}